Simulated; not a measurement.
{"formula": "ScIrZn4", "space_group": "F-43m", "property": "band gap", "method": {"name": "HSE06, without phonons or spin–orbit coupling, but for the values that name the coupling", "program": "dft", "known_error": "In our tests on nine compounds of Pd, Pt or Ir without moments, none an oxide, fluoride or chloride, HSE06 missed the measured gap by 0.3 eV on average, either way."}, "notes": ["In our tests on eight semiconductors of Ru or Ir, HSE06's gaps were 0.3 eV wider than measured on average, and r²SCAN's were the nearer in six.", "The change that spin–orbit coupling makes to the gap is from HSE06 made self-consistent with it."], "structure": {"cell": {"a": 6.985}, "sites": [["Sc", "4a", 0, 0, 0], ["Ir", "4c", 0.25, 0.25, 0.25], ["Zn", "16e", 0.6245, 0.6245, 0.6245]], "relaxed_in": "r²SCAN", "starting_structure": "a calculated one from the Alexandria database"}, "values": {"band_gap_eV": 0.99, "gap_type": "direct", "valence_top_at": "W", "conduction_bottom_at": "W", "least_direct_gap_eV": 0.99, "band_gap_with_spin_orbit_eV": 0.95, "least_direct_gap_with_spin_orbit_eV": 0.95}, "ground_state": {"method": "r²SCAN", "program": "dft", "energy_above_hull_meV_per_atom": 0, "band_gap_eV": 0.74, "band_gap_with_spin_orbit_eV": 0.71, "magnetic_order": "none"}, "run_times": {"this_property": ["HSE06 single point with band energies (6 atoms, 6×6×6 k-mesh, bands at 1 k-point): 29 s on 16 vCPUs (AMD EPYC).", "HSE06 single point (6 atoms, 4×4×4 k-mesh): 8 s on 16 vCPUs (AMD EPYC).", "HSE06+SOC single point (6 atoms, 4×4×4 k-mesh): 35 s on 16 vCPUs (AMD EPYC).", "Together these used 19 vCPU-minutes."]}}